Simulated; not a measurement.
{"formula": "Ti3TeO8", "space_group": "P1", "property": "large polarons", "method": {"name": "r²SCAN, by Fröhlich's model and Feynman's solution of it, from the band masses, the Born charges and the vibrations at Γ", "program": "dft", "known_error": "In our tests on six simple semiconductors and halides, the electrons' coupling lay within 20% of the value that follows from measurements in five (listed by Devreese, arXiv:cond-mat/0004497) and was half of it in CuCl (whose measured phonon we took from memory), and holes, edges of d or f bands and compounds of Pb, Bi or Po weren't tested."}, "notes": ["Spin–orbit coupling is left out. Where an edge is made of the levels of Te, other than s levels, it can change that carrier's mass severalfold, and the other values change with the mass.", "Masses are in electron masses, at the polar phonons' energy from each band edge, and α is the Fröhlich coupling. The model leaves out short-range forces, which can trap a carrier whatever its α.", "Here k is in the reciprocal vectors of the cell that is given.", "The remaining notes are on the crystal's structure and ground state.", "In a wide-gap oxide of Ti, V, Nb, Ta, Mo or W, the gap in r²SCAN is typically 0 to 15% below the measured edge of absorption, by our tests."], "values": {"electron_frohlich_coupling": 4.76, "electron_polaron_binding_meV": 434, "electron_polaron_mass_m_e": null, "hole_frohlich_coupling": 5.45, "hole_polaron_binding_meV": null, "hole_polaron_mass_m_e": null, "mean_longitudinal_polar_phonon_meV": 85}, "structure": {"cell": {"a": 5.385, "b": 5.452, "c": 7.682, "alpha": 84.19, "beta": 85.38, "gamma": 76.59}, "sites": [["Ti", "1a", 0, 0, 0], ["Ti", "1a", 0.1795, 0.4974, 0.7524], ["Ti", "1a", 0.4777, 1.0038, 0.2561], ["Te", "1a", 0.7536, 0.4003, 0.4919], ["O", "1a", 0.0982, 0.1935, 0.8117], ["O", "1a", 0.0973, 0.678, 0.9435], ["O", "1a", 0.1498, 0.0395, 0.1947], ["O", "1a", 0.5214, 0.4858, 0.6837], ["O", "1a", 0.4903, 0.2165, 0.4125], ["O", "1a", 0.6211, 0.6725, 0.3305], ["O", "1a", 0.6591, 0.0794, 0.0567], ["O", "1a", 0.971, 0.624, 0.5826]], "relaxed_in": "r²SCAN", "starting_structure": "a calculated one from the Alexandria database"}, "ground_state": {"method": "r²SCAN", "program": "dft", "energy_above_hull_meV_per_atom": 137, "magnetic_order": "none"}, "notes_on_the_results": {"notes": ["ε∞ is 3.52 and ε₀ is 9.56, and 1/ε∞ − 1/ε₀, as a mean over directions, is 0.172. The longitudinal polar modes that screen most lie between 39 and 118 meV. One mean stands for them only roughly.", "Electrons, at a point near k = (0.17, 0.08, 0.5): the conductivity mass is 5.6, and α uses ⟨√m⟩² = 4.5. Summed over the polar modes, α is 4.76, and with a mean phonon of 85 meV the length √(ħ/2mω) is 3.2 Å. The polaron is bound by 434 meV, and its mass is 22. With the band's anisotropy, the coupling adds to the polaron's mass, to first order, as α = 5.30 would in a round band. By direction and band, the masses run from about 2.4 to 8.8 or more, so one mass stands for them only roughly. So heavy a carrier, with so short a length, may really be a small polaron, which this model doesn't describe. Many carriers would lie further from the edge than the band was followed, so the conductivity mass and the polaron's mass are rough. The band is no ellipsoid, and by a rough estimate its warping could change the polaron's mass by over a fifth. So the polaron's mass counts as no value.", "Holes, at the zone-boundary point k = (0, 0.5, 0): the conductivity mass is 5.8, and α uses ⟨√m⟩² = 5.9. Summed over the polar modes, α is 5.45, and with a mean phonon of 85 meV the length √(ħ/2mω) is 2.8 Å. The polaron is bound by 502 meV, and its mass is 47. With the band's anisotropy, the coupling adds to the polaron's mass, to first order, as α = 7.61 would in a round band. By direction and band, the masses run from about 1.6 to 17 or more, so one mass stands for them only roughly. The polaron's binding and mass count as no value, and α is rough, since the length is too short for a model that treats the crystal as a continuum. Many carriers would lie further from the edge than the band was followed, so the conductivity mass and the polaron's mass are rough.", "Each band within 0.12 eV of an edge is calculated out to 0.4 Å⁻¹ from it, and interpolated smoothly between the calculated directions. The conductivity mass is from the carriers' mean squared speed in those bands, by Boltzmann's weights. Their kT is set to two fifths of the phonons' energy, so that a parabolic band's current would be carried at that energy.", "For the coupling and the range of masses, a band is taken as a parabola in each direction, which understates α and the polaron's mass where it flattens further out. Where it doesn't reach the phonons' energy, the parabola is fitted where it comes nearest to that, and is rough. In the coupling, a split-off band counts by its Boltzmann factor at 300 K, or is left out if it's over 0.04 eV away and flat in some direction. A polaron's mass is the conductivity mass times the factor that Feynman's whole solution gives for the ellipsoid that best fits its band."]}, "run_times": {"this_property": ["r²SCAN DFPT Γ-point phonons, permittivity and Born charges with their ground state (12 atoms, 60 k-points, further k-points of its own for the field's response): 53 s on 16 vCPUs (Intel Xeon).", "r²SCAN single point with band energies, 2 runs (12 atoms, 60 k-points): 22 s (bands at 189 k-points) and 36 s (bands at 393 k-points) on 16 vCPUs (Intel Xeon).", "r²SCAN single point with band energies, 4 runs (12 atoms, 60 k-points): from 18 s (bands at 15 k-points) to 25 s (bands at 1 k-point) on 4 vCPUs (Intel Xeon), summing to 85 s.", "r²SCAN single point with band energies, 6 runs (12 atoms, 60 k-points, bands at 15 k-points): 11 to 33 s each on 4 vCPUs (Intel Xeon), summing to 2.1 min.", "Together these used 44 vCPU-minutes."]}}